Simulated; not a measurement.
{"formula": "PdCuAsO", "space_group": "P4/nmm", "property": "magnetic ground state among collinear orders", "method": {"name": "r²SCAN", "program": "dft", "known_error": "On metals with no moment on V to Ni or in an f shell in our tests, it told rightly whether a magnet has a net moment or is an antiferromagnet in 4 of 7, gave moments to 7 of 18 that have no magnetic order, and made weak magnets' moments several times too large. Its competing phases and elements may have used one too. Put on one zero, their energies agreed within 0.13 meV per atom in nine of ten, but about one magnetic run in fifty ended in another state."}, "notes": ["The moments are spins alone, and a site's is that within a sphere whose radius is about 0.4 of its atom's shortest bond."], "caution": "Some of these results are doubtful; see the notes after them.", "values": {"magnetic_order": "antiferromagnetic", "kind_of_order_is_decided_in_this_method": true, "net_moment_μB_per_formula_unit": 0.0, "site_moments_μB": {"Cu": [0.41, -0.41]}, "list_of_orders": [{"order": "the ground state's order (spins opposed in half of the Cu–Cu pairs at 2.83 Å and all at 3.91 Å)", "energy_meV_per_magnetic_atom": -18.3}, {"order": "no moments", "energy_meV_per_magnetic_atom": 0}]}, "structure": {"origin_choice": 2, "cell": {"a": 3.914, "c": 8.674}, "sites": [["Pd", "2a", 0.75, 0.25, 0], ["Cu", "2c", 0.25, 0.25, 0.4692], ["As", "2c", 0.25, 0.25, 0.1727], ["O", "2b", 0.75, 0.25, 0.5]], "relaxed_in": "r²SCAN", "starting_structure": "a calculated one from the Open Quantum Materials Database"}, "ground_state": {"method": "r²SCAN", "program": "dft", "energy_above_hull_meV_per_atom": 310}, "notes_on_the_results": {"notes": ["By their coarse meshes of k-points, the list's energies can be several meV off.", "Spins are opposed in half of the Cu–Cu pairs at 2.82 Å and in all at 3.91 Å. The spins form alternating (110) layers, 2.8 Å apart. The pairs that O bridges at over 140° are Cu–O–Cu at 3.91 Å (164°), all opposed. Only some starts reach its moments, and DFT often gives such a metal moments that the real one lacks, so this one's may not be real.", "This is the lowest state found from nine collinear starts. The list's distances and energies, per Cu, are from rougher runs with fewer k-points, on the structure relaxed from parallel spins. With the two compared states relaxed and with the full k-points, this state lies 24 meV per Cu below the state without moments."]}}